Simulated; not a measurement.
{"formula": "K2TeF7", "space_group": "C2/c", "property": "refractive index and optical absorption", "method": {"name": "r²SCAN by independent particles, moved to HSE06's gap, without excitons, local fields, phonons or spin–orbit coupling", "program": "dft", "known_error": "We have no test on magnets, and in our tests on 54 other crystals with direct gaps over 1.2 eV, it missed the refractive index measured below the gap by 3% on average."}, "notes": ["The onsets share the error of HSE06's gap. We have no test on such magnets, and in our tests on 44 magnetic insulators of 3d metals HSE06 missed the measured gap by 0.7 eV on average.", "Coordinates of k are in the reciprocal axes of the conventional cell.", "The remaining notes are on the crystal's structure and ground state.", "r²SCAN can choose the wrong magnetic order, or give one to a crystal that really has none."], "caution": "Some of these results are doubtful; see the notes after them.", "values": {"refractive_index_at_long_wavelengths": 1.58, "electronic_permittivity": 2.5, "refractive_index_at_589_nm": 1.38, "refractive_index_at_589_nm_by_polarisation": {"nearly perpendicular to the bc plane": 1.33, "at 6° from c": 1.39, "along b": 1.43}, "birefringence_at_long_wavelengths": 0.063, "birefringence_at_589_nm": 0.107, "abbe_number": null, "onset_of_direct_absorption_at_1_per_μm_eV": 1.7, "onset_above_band_gap_eV": 0.1, "onset_of_direct_absorption_at_10_per_μm_eV": 1.7, "direct_absorption_at_589_nm_per_μm": 0, "efficiency_of_an_ideal_solar_cell_0.5_μm_thick_by_direct_absorption_percent": 5.1}, "structure": {"cell": {"a": 13.642, "b": 6.798, "c": 9.143, "beta": 129.04}, "sites": [["K", "8f", 0.1825, 0.0553, 0.2716], ["Te", "4e", 0, 0.59, 0.25], ["F", "4e", 0, 0.8856, 0.25], ["F", "8f", 0.0837, 0.3496, 0.0186], ["F", "8f", 0.1157, 0.345, 0.3888], ["F", "8f", 0.1588, 0.3399, 0.7924]], "relaxed_in": "r²SCAN", "starting_structure": "a calculated one from the Alexandria database"}, "ground_state": {"method": "r²SCAN", "program": "dft", "energy_above_hull_meV_per_atom": 69, "magnetic_order": "antiferromagnetic"}, "notes_on_the_results": {"notes": ["Every transition is moved up by 0.94 eV, which makes the least direct gap 1.70 eV, as in HSE06. The band gap in HSE06 is 1.60 eV, and without phonons nothing is absorbed between the two.", "The transition across r²SCAN's least direct gap, at the zone-boundary point k = (1, 0, −0.5), is weak: its Kane energy 2|p|²/m is 0.07 eV, as a mean over polarisations. No transition at that point up to 3.0 eV higher has a mean Kane energy of 1 eV. But absorption is strong just above that gap, so the transition across the least direct gap doesn't describe the edge.", "Up to 9 eV, the mean ε₂, smoothed by 0.1 eV, has 5 peaks, of which the lowest in energy and the most prominent are 0.77 at 5.0 eV, 1.9 at 6.2 eV, 1.1 at 7.3 eV and 3.2 at 8.4 eV.", "The mean index rises by 0.3842 from 656 to 486 nm, for an Abbe number of 1.0, which doesn't count, since the crystal absorbs at or near those wavelengths.", "Sunlight (AM1.5G) offers 25.6 mA/cm² above the band gap of 1.60 eV, of which a film 500 nm thick on a mirror, with no reflection at its front, absorbs 4.4 by direct transitions. With only the radiative loss of a perfect absorber with that gap, a film's efficiency would be 5.1%. That is as uncertain as the absorption near the edge.", "The shift exceeds the gap that it corrects, so the strength of the absorption near the edge is uncertain. Where that absorption is strong, the index is uncertain too, even at long wavelengths. In a magnet one shift for all transitions is crude, and those within an ion's own shell, which colour many such crystals, are missing. If p, d or f levels of Te form a band edge, spin–orbit coupling mixes them, which can brighten a weak or forbidden transition, though not one that parity forbids.", "The remaining notes are on the crystal's structure and ground state.", "Where a spin is spread over several atoms, as here, the gap in r²SCAN was typically about half of HSE06's in our tests.", "By the formula's charges, its Te has a partly filled s shell, so in the real crystal those ions may split into two valences, and have no moments. In our tests the lowest forms of BaBiO₃, SrBiO₃ and BiO₂ had two Bi sites and no moments."]}, "run_times": {"this_property": ["HSE06 single point with band energies (20 atoms, 3×3×3 k-mesh, bands at 6 k-points, spin-polarised): 1.8 min on 16 vCPUs (Intel Xeon).", "r²SCAN single point with independent-particle optics (20 atoms, 135 k-points, 150 bands, k·p interpolation between the k-points, spin-polarised): 62 s on 16 vCPUs (AMD EPYC).", "r²SCAN single point with independent-particle optics (20 atoms, 135 k-points, 1 k-point for the optics, 27 empty bands, spin-polarised): 2.2 min on 16 vCPUs (Intel Xeon).", "Together these used 81 vCPU-minutes."]}}